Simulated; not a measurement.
{"formula": "Ta3AlC2", "space_group": "P6_3/mmc", "property": "a calculation that gave no result", "of": {"calculation": "a core-hole calculation", "settings": {"element": "Ta"}}, "method": {"name": "a core-hole calculation, for the crystal as relaxed in r²SCAN", "program": "VASP 6.6.1"}, "structure": {"cell": {"a": 3.087, "c": 19.203}, "sites": [["Ta", "2a", 0, 0, 0], ["Ta", "4f", "1/3", "2/3", 0.1342], ["Al", "2b", 0, 0, 0.25], ["C", "4f", "1/3", "2/3", 0.5682]], "relaxed_in": "r²SCAN", "starting_structure": "a measured one from the Crystallography Open Database"}, "ground_state": {"method": "r²SCAN", "program": "our DFT code", "energy_above_hull_meV_per_atom": 0, "magnetic_order": "none"}, "notes_on_the_results": {"notes": ["The electrons did not reach self-consistency."]}, "run_times": {"this_calculation": ["VASP, r²SCAN ground state with its core levels (12 atoms, 768 k-points): 3.2 min on 16 vCPUs (Intel Xeon).", "VASP, r²SCAN ΔSCF core-level binding energy from a ground state and a core-hole run, with its SCF unconverged (108 atoms, 32 k-points): 3.4 h on 16 vCPUs (Intel Xeon).", "Together these used 55 vCPU-hours."]}}